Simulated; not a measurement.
{"formula": "Cs2SnAs2O6", "space_group": "P-3m1", "property": "Bader charges", "method": {"name": "r²SCAN, with Bader's analysis of the density", "program": "our DFT code", "known_error": "In our tests on over 100 crystals, our DFT code's and VASP's mean charges of an element differed by 0.01 e in the median, and by about 0.3 e at most, in perchlorates, where our DFT code's match a calculation with all the electrons."}, "notes": ["A Bader charge is not an oxidation state: in a salt it's usually smaller, and in an alloy it also counts how the atoms share the space.", "Our own script averages the atoms' charges, and gives any maximum of the density on a bond between two like atoms of a non-metal or metalloid to those atoms.", "The values leave out spin–orbit coupling.", "The remaining notes are on the crystal's structure and ground state.", "The gap in r²SCAN is typically 20 to 30% too narrow, by our tests."], "structure": {"cell": {"a": 5.618, "c": 7.396}, "sites": [["Cs", "2d", "1/3", "2/3", 0.3854], ["Sn", "1a", 0, 0, 0], ["As", "2d", "1/3", "2/3", 0.9366], ["O", "6i", 0.171, 0.829, 0.8247]], "relaxed_in": "r²SCAN", "starting_structure": "a calculated one, made by putting other elements into a structure from the Materials Project or the Crystallography Open Database and relaxing it with the learned potential PET-OMat"}, "values": {"mean_charges_e": {"Cs": 0.86, "Sn": 2.55, "As": 1.69, "O": -1.27}, "mean_basin_volumes_Å3": {"Cs": 33.3, "Sn": 10.3, "As": 13.6, "O": 15.3}}, "ground_state": {"method": "r²SCAN", "program": "our DFT code", "energy_above_hull_meV_per_atom": 11, "magnetic_order": "none"}, "notes_on_the_results": {"notes": ["The basins leave out 3% of the cell, where the density is under 0.001 electrons per bohr³."]}, "run_times": {"this_property": ["Our DFT code, r²SCAN single point with Bader charges (11 atoms, 240 k-points): 16 s on 4 vCPUs (Intel Xeon)."]}}